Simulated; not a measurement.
{"formula": "PaOTeBr", "space_group": "R3m", "property": "one free layer's structure and bands, and the energy to peel it off the crystal", "method": {"name": "r²SCAN+rVV10, with HSE06 for the gap that is marked so", "program": "dft", "known_error": "In our tests its exfoliation energies lay within the wide scatter of measurements for three crystals and 35% under the one measurement for a fourth, the gaps of 11 monolayers were on average a fifth narrower than tunnelling spectra give on a substrate (which itself narrows them), and the ionisation energies of three dichalcogenides were within 0.15 eV of the usual values on a substrate, so that with the narrow gaps their affinities came out 0.4 to 0.6 eV too large, while wide-gap BN's ionisation energy was 1.5 eV too small. Those tests were all without HSE06."}, "notes": ["Here k is in the reciprocal vectors of the layer's cell.", "The layer's other figures leave out spin–orbit coupling.", "The shortest contact between the crystal's layers is Te–Br.", "The layer was relaxed with about 14 Å of vacuum between its images, keeping its symmetry, and wasn't tested for distortions or unstable vibrations. Its cell is converged to about 0.3% by its stress, with any steps made between relaxations in fixed cells.", "The space group and the ground state are the bulk crystal's, as are the sizes of the errors in the later notes, though their warnings about the method hold for the layer too.", "The remaining notes are on the crystal's structure and ground state.", "Few compounds of Pa have been made, so a missing competing phase is likelier than usual.", "The ground state's two gaps alone don't show whether spin–orbit coupling has inverted the bands.", "Where empty 5f levels set the gap, that in r²SCAN+rVV10 can be far narrower than a hybrid functional's, and we haven't tested it against measurement.", "With spin–orbit coupling a gap in r²SCAN+rVV10 is usually too narrow, unless the bands are inverted, so it needn't be nearer the real one than the gap without."], "caution": "Some of these results are doubtful; see the notes after them.", "values": {"exfoliation_energy_meV_per_Å2": 18.1, "exfoliation_energy_meV_per_atom": 59, "layer_band_gap_eV": 0.54, "layer_gap_is_direct": null, "layer_least_direct_gap_eV": 0.59, "layer_least_direct_gap_at": "Γ", "layer_band_gap_hse06_eV": 0.95, "layer_band_gap_with_spin_orbit_eV": 0.36, "layer_ionisation_energy_eV": 5.45, "layer_electron_affinity_eV": 4.9, "layer_magnetic_order": "none", "layer_thickness_between_outermost_nuclei_Å": 4.3, "layer_strain_when_freed_percent": 0.0, "layer_spacing_in_the_crystal_Å": 7.54, "shortest_contact_between_layers_Å": 3.93}, "structure": {"free_layer": {"layer_group_in_its_standard_setting": "p3m1", "cell": {"a": 3.882, "b": 3.882, "gamma": 120.0}, "columns": ["element", "x", "y", "height_Å"], "atoms": [["Pa", 0.3333, 0.6667, 0.001], ["O", 0.6667, 0.3333, -0.139], ["Te", 0.0, 0.0, 2.152], ["Br", 0.0, 0.0, -2.152]], "relaxed_in": "r²SCAN+rVV10"}, "bulk_crystal": {"cell": {"a": 3.882, "c": 22.617}, "sites": [["Pa", "3a", 0, 0, 0], ["O", "3a", 0, 0, 0.3269], ["Te", "3a", 0, 0, 0.7615], ["Br", "3a", 0, 0, 0.5712]], "relaxed_in": "r²SCAN+rVV10", "starting_structure": "a calculated one from the Alexandria database"}}, "ground_state": {"method": "r²SCAN+rVV10", "program": "dft", "energy_above_hull_meV_per_atom": 11, "magnetic_order": "none"}, "notes_on_the_results": {"notes": ["The layer's gap comes out indirect, with its valence top at Γ and its conduction bottom at a point near k = (0.18, 0.01), but by under 0.1 eV, too little for the method to settle.", "In HSE06, by the DFT code, at the same positions and without spin–orbit coupling, the layer's gap is 0.95 eV, direct or nearly so. The crystal's gap in HSE06 is 0.84 eV.", "In the DFT code's r²SCAN+rVV10, the layer's gap is 0.36 eV with spin–orbit coupling and 0.54 eV without. The gaps alone don't show whether it has inverted the bands."]}, "run_times": {"this_property": ["r²SCAN+rVV10 single point, 7 runs (4 atoms): from 6 s (64 k-points, cell with vacuum) to 19 s (320 k-points) on 4 vCPUs (Intel Xeon), summing to 92 s.", "r²SCAN+rVV10 relaxation in a fixed cell, 2 runs (4 atoms, 64 k-points, cell with vacuum, 5 steps): 10 to 12 s each on 4 vCPUs (Intel Xeon).", "r²SCAN+rVV10 single point with band energies, 4 runs (4 atoms, 64 k-points, cell with vacuum): from 14 s (bands at 33 k-points) to 21 s (bands at 79 k-points) on 4 vCPUs (Intel Xeon), summing to 74 s.", "HSE06 single point with band energies, 2 runs (4 atoms): 46 s (98 k-points, bands at 1 k-point, cell with vacuum) and 49 s (196 k-points, bands at 2 k-points) on 16 vCPUs (Intel Xeon).", "HSE06 single point, 2 runs (4 atoms): 52 s (98 k-points, cell with vacuum) and 58 s (196 k-points) on 16 vCPUs (Intel Xeon).", "r²SCAN+rVV10+SOC single point with band energies, 2 runs (4 atoms, 98 k-points, cell with vacuum): 7 s (with a search for the band edges over many further k-points) and 12 s (bands at 12 k-points) on 16 vCPUs (Intel Xeon).", "Together these used 72 vCPU-minutes."]}}